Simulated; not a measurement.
{"material": "amorphous Al₇₅La₂₅ oxide", "nominal_atomic_percent": {"Al": 30.0, "La": 10.0, "O": 60.0}, "how_its_cells_were_made": "The learned potential PET-MAD-S 1.6 cooled 6 melts of about 100 atoms (starting temperature 3300 to 4400 K) at 73 to 97 K/ps, with its pressure corrected to DFT's, to 45% of their starting temperature, and then to 300 K in a few ps. VASP, in r²SCAN+rVV10 without spin, then relaxed each glass's atoms and volume at 0 K. Springs kept the hot anions from pairing. So fast a quench leaves more disorder than a real glass has, and the composition may really crystallise or unmix.", "cell": "Number 5 of 6. One cell's values scatter about the glass's.", "atoms_in_the_cell": {"Al": 30, "La": 10, "O": 60}, "structure": {"method": "A learned potential's quench, last relaxed in r²SCAN+rVV10 by our DFT code.", "cubic_cell_side_angstrom": 10.771, "positions_angstrom": {"Al": [[7.53, 8.4, 4.26], [8.33, 0.88, 8.27], [6.74, 0.14, 5.41], [7.47, 7.93, 10.48], [6.29, 2.68, 10.48], [8.93, 9.35, 1.66], [1.62, 6.07, 0.47], [10.71, 9.09, 3.67], [0.48, 10.42, 8.4], [10.6, 1.44, 4.17], [6.76, 0.24, 1.95], [0.81, 10.31, 0.7], [8.8, 1.61, 0.61], [1.66, 8.06, 6.24], [7.66, 5.66, 6.03], [3.12, 3.99, 0.28], [2.58, 5.95, 8.22], [9.87, 6.69, 0.7], [0.25, 2.38, 7.03], [6.88, 5.42, 1.03], [5.77, 5.93, 3.95], [4.48, 8.8, 4.49], [3.4, 0.32, 2.53], [5.43, 1.63, 7.32], [0.09, 5.39, 6.26], [2.0, 2.92, 4.04], [8.17, 2.9, 5.92], [4.04, 4.14, 5.94], [0.57, 2.33, 1.02], [2.67, 8.54, 9.9]], "La": [[9.25, 4.43, 9.26], [2.11, 6.29, 3.53], [3.54, 1.07, 10.02], [2.73, 0.32, 5.92], [9.49, 4.43, 3.11], [5.64, 2.71, 3.6], [5.14, 9.05, 7.8], [5.92, 5.38, 8.58], [4.79, 8.49, 1.46], [8.69, 8.21, 7.64]], "O": [[0.06, 9.34, 1.91], [3.32, 8.45, 5.85], [8.21, 6.5, 9.41], [9.35, 6.25, 6.48], [1.39, 6.42, 6.93], [2.7, 5.26, 9.86], [4.39, 7.01, 3.73], [6.11, 4.92, 2.52], [4.93, 0.27, 1.63], [6.64, 1.99, 5.81], [3.0, 4.24, 4.51], [6.98, 8.84, 9.09], [3.34, 9.57, 3.36], [5.51, 4.72, 5.19], [2.53, 4.95, 1.61], [8.11, 1.84, 9.74], [5.08, 10.22, 5.56], [1.3, 9.71, 9.85], [8.53, 5.81, 1.4], [3.24, 1.68, 3.64], [6.66, 6.85, 7.04], [8.99, 8.64, 3.32], [4.1, 9.52, 10.1], [6.99, 4.29, 10.47], [7.28, 6.69, 4.5], [2.49, 7.63, 0.6], [9.17, 8.25, 0.29], [1.03, 9.39, 7.13], [8.08, 4.34, 4.89], [0.42, 4.91, 4.61], [0.35, 6.37, 1.9], [9.12, 2.2, 4.48], [5.53, 2.47, 8.88], [10.57, 0.91, 0.28], [7.08, 9.3, 1.12], [1.88, 2.79, 0.01], [0.19, 4.07, 7.43], [4.09, 0.41, 7.85], [7.62, 4.26, 7.34], [1.03, 2.18, 5.4], [3.8, 5.04, 7.38], [0.13, 6.0, 10.2], [0.78, 7.93, 4.69], [8.64, 0.3, 1.81], [0.36, 10.62, 4.35], [4.16, 2.42, 6.25], [4.59, 3.07, 0.39], [2.22, 0.37, 1.26], [7.76, 9.44, 5.66], [6.02, 8.84, 3.53], [9.24, 2.02, 7.16], [1.16, 1.21, 7.95], [9.73, 3.16, 0.91], [6.81, 0.35, 7.51], [6.69, 0.68, 3.68], [3.13, 7.59, 8.53], [0.69, 2.47, 2.85], [9.52, 10.37, 8.47], [6.96, 1.94, 1.2], [6.12, 6.84, 0.29]]}}, "density": {"method": "The volume that VASP's r²SCAN+rVV10 gave after the learned potential's quench.", "known_error": "It was 4% from the measured density (root mean square) in 45 oxide glasses and dense films.", "g_per_cm3": 4.2}, "thermal_conductivity": {"method": "Calculated by the harmonic theory of Allen and Feldman, in r²SCAN+rVV10 without spin, by our plane-wave PAW DFT code. That relaxed the cell's atoms again at its volume, to 0.003 eV/Å, and found its force constants by perturbation theory, at 500 eV and Γ. They were interpolated to 4×4×4 wavevectors, with the long-ranged forces of the Born charges. A mode's diffusivity sums its couplings to the others by the heat flux, and we gave that sum's delta function a Gaussian's standard deviation of 1.3 meV, which is four spacings of the lower half of the modes. The modes have Bose–Einstein statistics, and the structure is frozen at every temperature. Anharmonicity, the long free paths of sound waves, any electrons' heat and a film's interfaces are left out.", "known_error": "It usually reads low, and it failed its check on films. For about 55 bulk oxide glasses at room temperature, it gave a median 0.8 of the measured value, and 0.65 to 1.1 for eight in ten. About a quarter of those were measured as diffusivities, which we multiplied by our own heat capacities. For 19 oxide and nitride films the median was 0.8 too, but that range was 0.5 to 1.6, and it predicted the changes between one laboratory's films no better than assuming none. In–Zn and In–Ga–Zn oxides read 0.45 to 0.75, and no oxide of Hf or Zr could be checked. Other temperatures are nearly unchecked, and the cold values can be much lower still, as Si₃N₄'s was at 100 K.", "at_300_k_w_per_m_k": 1.03, "along_x_y_and_z_at_300_k_w_per_m_k": [1.06, 1.03, 1.01], "by_temperature_w_per_m_k": {"100 K": 0.436, "150 K": 0.66, "200 K": 0.827, "250 K": 0.947, "300 K": 1.03, "400 K": 1.14, "500 K": 1.21, "600 K": 1.24}}, "dielectric_response": {"method": "Perturbation theory in r²SCAN+rVV10 by our DFT code, on a shifted 2×2×2 mesh, with the ions' part from the harmonic modes at Γ. One soft mode can dominate that part in a cell.", "known_error": "These weren't themselves checked against measurements. In 356 oxide cells both constants were a median 2% above those of a method in VASP, whose static constant erred by about 25% against measured oxides. That one was 1.6 to 1.8 times too high for five of nine films with much La or Zr, and only 0.4 to 0.6 of the four highest measured constants, those of Nb₂O₅, SrTa₂O₆, LaLuO₃ and a bismuth borate.", "electronic_dielectric_constant": 3.21, "static_dielectric_constant": 12.6, "mean_born_charges_e": {"Al": 2.71, "La": 3.93, "O": -2.01}}, "run_times": ["r²SCAN+rVV10 relaxation, perturbation theory with a field and Allen–Feldman sums in our DFT code (100 atoms): 379 s on 16 vCPUs (AMD EPYC)."]}